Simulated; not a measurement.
{"film": "amorphous In–Ga–Zn oxide (In:Ga:Zn = 5:1:6)", "defect": "one H in an oxygen vacancy", "method": "Plane-wave PAW DFT in VASP 6.6.1, with the potentials In_d, Ga_d_GW, Zn, O and H, at 450 eV, in a periodic amorphous cell of about 72 metal atoms, made self-consistent at the one k-point (¼, ¼, ¼). Each run begins with a rough one in PBEsol, which in a charged cell gives a BRMIX warning, as it starts from neutral atoms. Every run is a single point at a structure that r²SCAN relaxed in our DFT code, in a cell that a learned potential had quenched. A defect's structure is a minimum from a search about one site. It needn't be the lowest there, nor its charge the stable one. The cell has one defect for about 100 O, and a uniform background cancels any charge. Its O are matched to the perfect film's by the least movement, which also names any vacant site, and a distance from the defect is from the nearest of that site and its H. r²SCAN and LAK are meta-GGAs, and HSE06 is a screened hybrid. A hyperfine coupling, as ESR or ENDOR sees it, is between the cell's one unpaired electron and a nucleus, with the atoms at rest, scalar relativity and no spin–orbit coupling. It has an isotropic (Fermi contact) part and a dipolar one, and its principal values include both. The core's polarisation is included for O, and left out for the metals. The nuclear g-factors are 5.586 for ¹H, −0.758 for ¹⁷O, 1.231 for ¹¹⁵In, 1.344 for ⁶⁹Ga and 0.350 for ⁶⁷Zn, from PySCF's table. An atom's spin is that within its own sphere, so the atoms' spins add up to less than one, and H's small sphere holds only about 37% of a neutral H atom's. The spread is the share of the atoms over which the spin lies, by the participation ratio of their spins' sizes. The pattern's standard deviation is that in field of all the ESR lines together, resolved splittings included, from the couplings of all the cell's In, Ga and H, taken as those isotopes, over all directions, at a g of 2 and in a much greater field. It isn't one line's width, and where one nucleus gives most of it, ESR may see separate lines. In, Ga and Zn count as bonded to O within 2.65, 2.35 and 2.5 Å, and to H within 2.45, 2.2 and 2.25, and H to O within 1.3.", "film's_making": "The film is modelled by 7 cubic, periodic and stoichiometric cells of 162 atoms, with no surface and no hydrogen of their own. A learned potential cooled each from a melt, at 10 K/ps from 1,900 to 700 K, at no pressure. 1 more of this film's cells was dropped for beginning to crystallise. r²SCAN relaxed the cells to zero pressure, though a cube keeps a shear stress of about 1 GPa, and aged them: it put a vacancy (neutral, and +2) or a proton at each O, or a hydride beside each metal atom, relaxed, undid that and relaxed again, and kept any form that was over 0.04 eV lower with no O–O or metal–metal bond. A wider search can still find lower ones. A sputtered or ALD film isn't made so, and its structure may differ.", "known_errors": "Such a form is almost never the stable one, and many sites have none. Of about 2,100, 99% lay over the mean of the two neighbouring charges in HSE06, and a neutral H atom by 1.7 to 3.2 eV. In eight small radicals in r²SCAN, each element's largest principal values were on average within 3% of those of PySCF with all electrons. In another, whose spin lies in a p orbital of O, r²SCAN's isotropic part there was 50% too large, and HSE06's 4%. At a Zn with spin in its d shell, the core's term that is left out can exceed the isotropic coupling. In six defects' cells in r²SCAN, four k-points moved the largest isotropic coupling by at most 3%, though in three the gap closed, so a larger cell, which wasn't tried, might not hold the electron so. LAK's and HSE06's values are at r²SCAN's structure, and would differ at their own. No second code has repeated a film.", "lab_check": "Against the largest principal values at ten nuclei, of interstitial Zn in ZnSe, H in CaF₂, muonium in MgO and the radicals ZnH, GaO and InO, HSE06's median miss was 5%, with eight within 30%, which passes our bars of 15% and three quarters. r²SCAN's was 5%, and LAK's 6%. But the only Ga and In among them, in GaO and InO, were 46 and 68% too small in HSE06, 30 and 44% in r²SCAN, and 10 and 12% in LAK. We found no measured coupling of a vacancy, or in a film.", "series": "Hyperfine couplings: single H atoms in oxygen vacancies in amorphous In–Ga–Zn oxide (In:Ga:Zn = 5:1:6)", "cell": {"name": "cell 5, site 76", "atoms_with_no_defect": "In30 Ga6 Zn36 O90", "side_Å": 12.78, "film's_density_g/cm³": 6.14}, "charge": "0", "hydrogen_is": "H on metal", "metals_about_the_vacant_site_in_the_perfect_film": "Zn4", "atoms_within_4_Å_of_the_defect_or_described_below,_by_their_numbers_in_this_cell,_xyz_in_Å": "the vacant site: -3.53 0.53 1.86; H 161: 0.00 0.00 0.00; Zn 37: -0.14 -1.12 -1.17; Zn 54: -2.33 -0.73 1.79; Zn 51: 0.73 -0.14 1.65; Zn 65: -0.92 1.65 0.07; Zn 43: -4.74 -0.08 3.19; Zn 50: -2.47 2.15 2.44; O 145: -1.16 0.74 1.84; O 81: -3.34 -1.03 0.13; In 18: -4.57 0.74 -0.40; O 79: 1.58 -1.87 0.77; O 112: -4.16 3.01 1.71; O 114: 0.36 2.27 -1.30; O 143: 1.38 -0.39 -2.22; O 152: -1.51 -0.34 -2.39; O 155: -6.27 1.10 2.64; O 95: 1.50 1.98 1.51; O 124: -2.80 1.90 -0.73; O 130: -5.55 -1.72 2.44; O 156: -1.93 1.86 4.30; Zn 48: -4.58 -2.35 0.86; O 98: 3.21 0.52 -0.02; O 137: -1.24 -2.75 -1.24; In 7: 2.88 -1.31 -0.98; Zn 58: 0.41 1.34 -3.11; In 20: 2.30 2.53 -0.47; O 102: -4.66 -0.32 5.07; O 92: 6.38 -0.29 -0.05; O 115: -1.20 -2.04 2.67; Ga 35: -2.80 -1.47 -1.65; Zn 71: -6.35 2.69 1.41; Zn 61: 5.76 -0.59 1.79; O 74: -1.31 3.37 1.25; Zn 66: 0.66 -3.59 0.90; O 94: 1.03 -0.36 3.72; In 24: -2.98 3.95 0.05; O 107: -5.98 2.31 -0.71; In 4: -3.10 0.77 5.82; In 8: -6.26 -1.46 5.95", "about_this_form": ["This form is a separate and much higher structure, and not the next lower charge's form with one electron fewer.", "In r²SCAN this form's highest filled level lies over the conduction edge or within 0.3 eV of it, so in a larger cell the band may take its electrons."], "electrons": "one more than O²⁻, OH⁻, H⁻ and H₂ need", "spin's_spread": {"r²SCAN": 0.089, "LAK": 0.077, "HSE06": 0.068}, "atom_with_the_most_spin_in_its_sphere": {"r²SCAN": "Zn 43", "LAK": "Zn 43", "HSE06": "Zn 43"}, "nuclei,_which_are_any_H_and_the_atoms_with_the_most_spin_or_contact_density": [{"nucleus": "¹H of atom 161", "neighbours_(and_how_many_O_each_metal_has)": "Zn at 1.62 Å (3 O), Zn at 1.81 Å (4 O), Zn at 1.90 Å (4 O); nearest O at 2.30 and 2.56 Å", "spin_in_s,_p_and_d": {"r²SCAN": "0.007 0.000 0.000", "LAK": "0.005 0.000 0.000", "HSE06": "0.005 0.000 0.000"}, "isotropic_coupling_MHz": {"r²SCAN": 28.3, "LAK": 21.1, "HSE06": 18.0}, "principal_values_MHz": {"r²SCAN": [27.3, 28.1, 29.7], "LAK": [20.0, 20.8, 22.6], "HSE06": [16.9, 17.6, 19.4]}}, {"nucleus": "⁶⁷Zn of atom 43", "neighbours": "O at 1.90, 1.98 and 2.01 Å; nearest metal Zn at 2.72 Å", "from_the_defect_Å": 1.9, "in_the_perfect_film": "O at 1.90, 1.94, 1.99 and 2.07 Å; nearest metal Zn at 2.69 Å", "moved_from_there_Å": 0.13, "spin_in_s,_p_and_d": {"r²SCAN": "0.054 0.051 0.002", "LAK": "0.059 0.057 -0.001", "HSE06": "0.060 0.054 0.003"}, "isotropic_coupling_MHz": {"r²SCAN": 246, "LAK": 257, "HSE06": 261}, "principal_values_MHz": {"r²SCAN": [236, 237, 264], "LAK": [246, 248, 279], "HSE06": [250, 251, 281]}}, {"nucleus": "⁶⁷Zn of atom 54", "neighbours": "O at 1.88, 1.94 and 1.96 Å; nearest metal Zn at 2.86 Å", "from_the_defect_Å": 1.74, "in_the_perfect_film": "O at 1.92, 1.93, 1.96 and 1.99 Å; nearest metal Zn at 3.02 Å", "moved_from_there_Å": 0.41, "spin_in_s,_p_and_d": {"r²SCAN": "0.028 0.033 0.011", "LAK": "0.028 0.036 0.011", "HSE06": "0.032 0.037 0.010"}, "isotropic_coupling_MHz": {"r²SCAN": 125, "LAK": 121, "HSE06": 137}, "principal_values_MHz": {"r²SCAN": [116, 119, 139], "LAK": [111, 114, 137], "HSE06": [128, 131, 153]}}, {"nucleus": "¹⁷O of atom 145", "neighbours_(and_how_many_O_each_metal_has)": "Zn at 1.88 Å (3 O), Zn at 2.01 Å (4 O), Zn at 2.02 Å (4 O), Zn at 2.10 Å (4 O)", "from_the_defect_Å": 2.3, "in_the_perfect_film": "Zn at 1.91 Å (4 O), Zn at 1.93 Å (4 O), Zn at 1.94 Å (4 O), Zn at 1.98 Å (4 O)", "moved_from_there_Å": 1.64, "spin_in_s,_p_and_d": {"r²SCAN": "0.003 0.060 0.000", "LAK": "0.004 0.060 0.000", "HSE06": "0.004 0.055 0.000"}, "isotropic_coupling_MHz": {"r²SCAN": -29.5, "LAK": -33.4, "HSE06": -32.4}, "principal_values_MHz": {"r²SCAN": [-17.9, -18.4, -52.2], "LAK": [-22.5, -22.8, -54.7], "HSE06": [-21.4, -21.6, -54.2]}}, {"nucleus": "¹⁷O of atom 130", "neighbours_(and_how_many_O_each_metal_has)": "Zn at 1.96 Å (4 O), Zn at 1.96 Å (4 O), Zn at 1.98 Å (3 O), In at 2.16 Å (6 O)", "from_the_defect_Å": 3.08, "in_the_perfect_film": "Zn at 1.95 Å (4 O), Zn at 1.96 Å (4 O), Zn at 1.99 Å (4 O), In at 2.14 Å (6 O)", "moved_from_there_Å": 0.05, "spin_in_s,_p_and_d": {"r²SCAN": "0.004 0.037 0.000", "LAK": "0.004 0.039 0.000", "HSE06": "0.005 0.036 0.000"}, "isotropic_coupling_MHz": {"r²SCAN": -36.1, "LAK": -37.7, "HSE06": -38.3}, "principal_values_MHz": {"r²SCAN": [-28.6, -28.9, -50.9], "LAK": [-30.3, -30.4, -52.5], "HSE06": [-30.7, -31.0, -53.3]}}, {"nucleus": "¹¹⁵In of atom 18", "neighbours": "O at 2.13, 2.13, 2.14, 2.15 and 2.22 Å; nearest metal Ga at 3.10 Å", "from_the_defect_Å": 2.49, "in_the_perfect_film": "O at 2.15, 2.16, 2.19, 2.22, 2.29 and 2.39 Å; nearest metal Ga at 3.05 Å", "moved_from_there_Å": 0.28, "spin_in_s,_p_and_d": {"r²SCAN": "0.005 0.003 0.001", "LAK": "0.004 0.002 0.001", "HSE06": "0.005 0.003 0.001"}, "isotropic_coupling_MHz": {"r²SCAN": 148, "LAK": 102, "HSE06": 148}, "principal_values_MHz": {"r²SCAN": [143, 144, 157], "LAK": [97, 98, 111], "HSE06": [143, 143, 160]}}, {"nucleus": "¹¹⁵In of atom 8", "neighbours": "O at 2.03, 2.16, 2.17, 2.18, 2.25 and 2.36 Å; nearest metal In at 3.15 Å", "from_the_defect_Å": 5.31, "in_the_perfect_film": "O at 2.03, 2.15, 2.17, 2.20, 2.26 and 2.35 Å; nearest metal In at 3.16 Å", "moved_from_there_Å": 0.03, "spin_in_s,_p_and_d": {"r²SCAN": "0.003 0.002 0.001", "LAK": "0.003 0.002 0.001", "HSE06": "0.003 0.002 0.001"}, "isotropic_coupling_MHz": {"r²SCAN": 102, "LAK": 82, "HSE06": 88}, "principal_values_MHz": {"r²SCAN": [100, 100, 106], "LAK": [79, 80, 87], "HSE06": [86, 86, 93]}}], "ESR_pattern's_standard_deviation_mT": {"whole": {"r²SCAN": 24.2, "LAK": 17.2, "HSE06": 21.4}, "without_the_nucleus_that_adds_most": {"r²SCAN": 18.8, "LAK": 13.6, "HSE06": 15.0}}, "run_times": ["r²SCAN single point with spin, and hyperfine couplings, in VASP (162 atoms): 2,089 s on 16 vCPUs (AMD EPYC).", "LAK single point with spin, and hyperfine couplings, in VASP (162 atoms): 2,277 s on 16 vCPUs (AMD EPYC).", "HSE06 single point with spin, and hyperfine couplings, in VASP (162 atoms): 3,671 s on 32 vCPUs (AMD EPYC)."]}